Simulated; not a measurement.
{"formula": "Ca3Y2ScSe6", "space_group": "C2/m", "property": "relaxed structure and formation energy", "method": {"name": "r²SCAN", "program": "dft", "known_error": "On compounds other than oxides and halides in our tests, it missed measured formation enthalpies by 0.06 eV per atom and volumes by 1.6% on average. Its competing phases and elements may have used any of our builds. Put on one zero, their energies agreed within 0.13 meV per atom in nine of ten, but about one magnetic run in fifty ended in another state."}, "notes": ["A learned potential took the relaxation's first steps, and DFT finished it. No distortion of lower symmetry was looked for, except any that an order of spins or orbitals brings, so the crystal may be unstable against one.", "The hull is built from a list of measured and predicted phases of these elements, in the same method. Most of those were relaxed by a learned potential and then loosely by DFT, which in a few left the potential's cell as it was.", "In our tests the cohesive energies of 22 transition metals missed by 0.4 eV per atom on average, and a compound carries its elements' errors in proportion.", "The states at the Fermi level are averaged over about 0.1 eV.", "A label such as Ca1 counts that element's sites, in the structure's order.", "Our list of phases has no other structure of this formula, so none was compared."], "values": {"formation_energy_eV_per_atom": -2.106, "energy_above_hull_meV_per_atom": 33, "cohesive_energy_eV_per_atom": 4.91, "band_gap_eV": 0.0, "states_at_fermi_level_per_eV_per_atom": 0.41, "unenhanced_sommerfeld_coefficient_mJ_per_K2_per_mol_of_atoms": 0.96, "density_g_per_cm3": 4.68, "volume_Å3_per_atom": 24.15, "magnetic_order": "none", "dimensions_of_bonding": 3, "is_polar": false, "nearest_neighbours_Å": {"Sc–Se": 2.81, "Y–Se": 2.86, "Ca–Se": 2.9}, "neighbours": {"Ca1": "6 Se (2 at 2.91 and 4 at 2.96 Å) [CaSe₆ octahedron, angles 87 to 93°]", "Ca2": "6 Se (3 at 2.90, 2 at 2.91 and 1 at 2.96 Å) [CaSe₆ octahedron, angles 86 to 93°]", "Y": "6 Se at 2.86 to 2.90 Å [YSe₆ octahedron]", "Sc": "6 Se (2 at 2.81 and 4 at 2.82 Å) [ScSe₆ octahedron]", "Se1": "1 Sc at 2.81 Å, 2 Y at 2.87 Å and 3 Ca (2 at 2.90 and 1 at 2.96 Å)", "Se2": "3 Y (2 at 2.89 and 1 at 2.90 Å) and 3 Ca at 2.91 Å", "Se3": "2 Sc at 2.82 Å, 1 Y at 2.86 Å and 3 Ca (1 at 2.90 and 2 at 2.96 Å)"}, "lowest_mixture_of_other_formulas": [{"formula": "CaY2Se3", "space_group": "P-3m1", "share_of_atoms": 0.5, "formation_energy_eV_per_atom": -2.117, "structure_is_from": "OQMD"}, {"formula": "CaSe", "space_group": "Fm-3m", "share_of_atoms": 0.333, "formation_energy_eV_per_atom": -2.324, "structure_is_from": "the Materials Project"}, {"formula": "ScSe", "space_group": "P6_3/mmc", "share_of_atoms": 0.167, "formation_energy_eV_per_atom": -1.836, "structure_is_by_analogy": true}], "energy_above_that_mixture_meV_per_atom": 33}, "structure": {"cell": {"a": 17.895, "b": 4.064, "c": 8.224, "beta": 104.28}, "sites": [["Ca", "2a", 0, 0, 0], ["Ca", "4i", 0.3327, 0, 0.6657], ["Y", "4i", 0.335, 0, 0.1693], ["Sc", "2c", 0, 0, 0.5], ["Se", "4i", 0.1621, 0, 0.5826], ["Se", "4i", 0.1677, 0, 0.0814], ["Se", "4i", 0.4999, 0, 0.7375]], "relaxed_in": "r²SCAN", "before_relaxation": {"source": "a calculated one from the Alexandria database", "space_group": "C2/m", "cell": {"a": 17.979, "b": 4.078, "c": 8.258, "beta": 104.48}, "sites": [["Ca", "2a", 0, 0, 0], ["Ca", "4i", 0.3323, 0, 0.6657], ["Y", "4i", 0.3348, 0, 0.1693], ["Sc", "2c", 0, 0, 0.5], ["Se", "4i", 0.1618, 0, 0.582], ["Se", "4i", 0.1676, 0, 0.0815], ["Se", "4i", 0.4998, 0, 0.737]]}}, "notes_on_the_results": {"notes": ["Through its 6 Se, Ca1 shares edges with 6 Ca, 4 Y and 2 Sc, and corners with 2 Y and 4 Sc. Through its 6 Se, Ca2 shares edges with 6 Ca, 4 Y and 2 Sc, and corners with 5 Y and 1 Sc. Through its 6 Se, Y shares edges with 6 Ca, 4 Y and 2 Sc, and corners with 6 Ca. Through its 6 Se, Sc shares edges with 6 Ca, 4 Y and 2 Sc, and corners with 6 Ca.", "The formation energy is relative to fcc Ca, hcp Y (ferromagnetic in r²SCAN, unlike the real metal; the moments lower that metal by about 40 meV per Y atom), hcp Sc (ferromagnetic in r²SCAN, unlike the real metal; the moments lower that metal by about 40 meV per Sc atom) and trigonal Se.", "The ScSe in the mixture lies 33 meV per atom below a measured form, which is in space group Fm-3m (COD 1537916).", "No lower state came from starting with parallel or opposed spins. The first, coarse run had moments, which died in the relaxation."]}, "run_times": {"relaxation_and_ground_state": ["The learned potential PET-MAD, first guess at the structure, which DFT may not use (12 atoms): 9 s on 4 vCPUs (AMD EPYC).", "r²SCAN single point, 5 runs (12 atoms): from 16 s (150 k-points, light settings) to 20 s (135 k-points, light settings) on 4 vCPUs (AMD EPYC), summing to 90 s.", "r²SCAN single point, 8 runs: from 11 s (12 atoms, 135 k-points, spin-polarised, light settings) to 76 s (24 atoms, 72 k-points, spin-polarised, light settings) on 16 vCPUs (AMD EPYC), summing to 4.0 min.", "r²SCAN relaxation, 2 runs (12 atoms, 135 k-points, spin-polarised, 4 steps): 21 to 22 s each on 16 vCPUs (AMD EPYC).", "r²SCAN single point with band energies (12 atoms, 160 k-points, bands at 225 k-points): 19 s on 16 vCPUs (AMD EPYC).", "Together these used 87 vCPU-minutes."]}}